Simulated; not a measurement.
{"formula": "MgCdS2", "space_group": "Cm", "property": "elastic stiffness", "method": {"name": "r²SCAN, from the stresses under strains of about 1% with the atoms relaxed, at 0 K", "program": "dft", "known_error": "In our tests of r²SCAN on semiconductors and insulators without moments, the bulk modulus was typically 6% from the measured one (167 crystals), and the shear modulus 4%, mostly too high (57)."}, "notes": ["The constants are the independent ones, in Voigt's notation, with x along a and y in the plane of a and b.", "The first three moduli are a polycrystal's, as Hill's means of Reuss's and Voigt's bounds, and they give the sound speeds and the Debye temperature. The hydrostatic bulk modulus is a single crystal's, in the limit of zero pressure. The minimum conductivity is Cahill's estimate of what vibrations alone would carry in the same solid fully disordered, at high temperature, and isn't the crystal's.", "An elastically stable crystal can still have unstable vibrations.", "The remaining notes are on the crystal's structure and ground state.", "The gap in r²SCAN is typically 20 to 30% too narrow, by our tests."], "structure": {"cell": {"a": 13.527, "b": 4.083, "c": 7.053, "beta": 100.11}, "sites": [["Mg", "2a", 0, 0, 0], ["Mg", "2a", 0.2528, 0, 0.754], ["Cd", "2a", 0.5027, 0, 0.5044], ["Cd", "2a", 0.7496, 0, 0.2451], ["S", "2a", 0.0692, 0, 0.7013], ["S", "2a", 0.3116, 0, 0.4454], ["S", "2a", 0.5583, 0, 0.178], ["S", "2a", 0.816, 0, 0.9287]], "relaxed_in": "r²SCAN", "starting_structure": "a calculated one from the Alexandria database"}, "values": {"bulk_modulus_GPa": 59.9, "shear_modulus_GPa": 19.0, "young_modulus_GPa": 51.5, "poisson_ratio": 0.36, "elastically_stable": true, "elastic_constants_GPa": {"C11": 96.6, "C12": 38.6, "C13": 44.6, "C22": 92.0, "C23": 49.9, "C33": 84.3, "C44": 25.2, "C55": 20.4, "C66": 13.9, "C15": 3.1, "C25": 6.9, "C35": -10.4, "C46": 6.9}, "density_g_per_cm3": 3.48, "hydrostatic_bulk_modulus_GPa": 59.9, "bulk_modulus_bounds_GPa": [59.9, 59.9], "shear_modulus_bounds_GPa": [16.7, 21.2], "universal_anisotropy_index": 1.3, "bulk_over_shear_modulus": 3.16, "young_moduli_along_x_y_z_GPa": [68.4, 53.0, 40.1], "linear_compressibilities_along_x_y_z_per_TPa": [5.52, 5.4, 5.79], "longitudinal_sound_speed_km_per_s": 4.95, "transverse_sound_speed_km_per_s": 2.34, "mean_sound_speed_km_per_s": 2.63, "debye_temperature_K": 271, "minimum_lattice_thermal_conductivity_W_per_m_K": 0.64}, "ground_state": {"method": "r²SCAN", "program": "dft", "energy_above_hull_meV_per_atom": 17, "magnetic_order": "none"}, "run_times": {"this_property": ["r²SCAN relaxation in a fixed cell for the elastic constants, 8 runs (8 atoms, 96 k-points, 4 steps): 12 to 18 s each on 16 vCPUs (AMD EPYC), summing to 1.9 min."]}}